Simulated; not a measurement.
{"formula": "LaAuGe", "space_group": "P6_3mc", "property": "Seebeck coefficient against doping and temperature", "of": {"carriers": "holes"}, "method": {"name": "Boltzmann equation at a constant relaxation time, on HSE06's bands with spin–orbit coupling, as our own script fitted them to its levels and r²SCAN's", "program": "The DFT code and BoltzTraP2 26.3.1", "known_error": "In our tests on five undoped semimetals at 300 K, it had the wrong sign in two, and missed the measured coefficients by 8 to 79 μV/K, while it gave another, Fe₂VAl, a false gap of about 1 eV. In later tests with the DFT code on ScAs and WSi₂, whose bands overlap by over 1 eV, it had the right signs, and missed their small coefficients by up to 7 μV/K. Our only test on a doped crystal whose bands overlap by over 0.1 eV in r²SCAN was Cu₃SbSe₄, which is really a semiconductor, and there it missed measured coefficients by up to 370 μV/K."}, "notes": ["BoltzTraP2 interpolated the bands from 714 k-points that symmetry leaves distinct, and misses further points near the edges by about 5 meV.", "Each mass is that of one parabolic band with as many holes and the same conductivity or Seebeck coefficient. Those are of the holes alone, and count the undoped crystal's own among them.", "The values without an axis are for grains of all orientations side by side.", "While one sign of carrier conducts, the coefficient depends on how the relaxation time changes with energy, and not on its length. The second set of values has scattering in proportion to the density of states, which in doped crystals missed measurements by more, nearly always falling short, and sometimes had the wrong sign. Among undoped semimetals it had the measured sign in CoSi, NbP, NbAs, TaAs and ScAs, but on r²SCAN's bands not in Fe₂VAl.", "Doping only moves the Fermi level in the static crystal's bands, which is crude at 10²¹ per cm³. Phonon drag and polarons are left out, and whether the crystal can be so doped or so heated isn't calculated."], "caution": "Some of these results are doubtful; see the notes after them.", "structure": {"cell": {"a": 4.484, "c": 8.246}, "sites": [["La", "2a", 0, 0, 0], ["Au", "2b", "1/3", "2/3", 0.2392], ["Ge", "2b", "1/3", "2/3", 0.7705]], "relaxed_in": "r²SCAN", "starting_structure": "a measured one from the Crystallography Open Database"}, "values": {"seebeck_coefficient_microvolt_per_K": null}, "ground_state": {"method": "r²SCAN", "program": "dft", "energy_above_hull_meV_per_atom": 0, "magnetic_order": "none"}, "notes_on_the_results": {"notes": ["The fit to HSE06's levels misses by more than our check allows. So the figures are only a guide, and aren't counted as this crystal's values.", "The bands are r²SCAN's, corrected by a fit to HSE06's own levels at 80 k-points. Near the edges the fit misses a point that is left out of it by about 98 meV, on average.", "The bands have an overlap of 0.58 eV, against an overlap of 0.45 eV in r²SCAN with spin–orbit coupling. A narrow gap or an overlap can change much with the method, and these results with it. HSE06 was made self-consistent on a thin k-mesh, which can widen a narrow gap by about 0.05 eV. HSE06 places f bands only roughly, so these results would be unreliable if the narrow f bands of La lay near a band edge, which this calculation doesn't tell.", "Within 0.3 eV of their top, the valence bands have maxima at a point near k = (0.03, 0, 0.1) (one valley, with one spin). Here k is in the reciprocal axes of the conventional cell. Near the valence band's top the fit misses one of HSE06's own levels by 154 meV, so a valley there may be only the fit's, and the holes' masses and coefficients may be well off. Valleys with a barrier of under 15 meV between them count as one. Where the coupling parts the spins, a valley that is named for a point may lie beside it.", "If the real crystal has a gap, even HSE06 may leave it too narrow or closed, since the structure was relaxed without one, which can move the bonds that set it.", "The undoped crystal's own electrons and holes change the coefficient by 10 μV/K or more up to 10²⁰ per cm³ at 300 K, up to 10²⁰ at 600 K and up to 10²⁰ at 900 K, and the second set's often at heavier doping and lower temperature too. Those values, of which some even have their sign reversed, hang on the overlap, and on giving electrons and holes the same relaxation time.", "The undoped values hang on the overlap, and the coefficient above all on the assumption that electrons and holes have the same relaxation time. At 300, 600 and 900 K the two sets disagree even in its sign, so the bands alone don't settle it.", "The highest power factor is sought among the dopings of 10¹⁷ to 10²¹ per cm³ that give the coefficient the carriers' own sign, and leave the Fermi level within 0.5 eV of the overlap. At 900 K it is still rising at one of those limits. At 300, 600 and 900 K its coefficient is under 100 μV/K in size, so the carriers' own conduction of heat would leave a poor thermoelectric."]}, "run_times": {"this_property": ["r²SCAN+SOC single point with band energies, 11 runs (6 atoms, 405 k-points): from 15 s (bands at 36 k-points) to 54 s (bands at 119 k-points) on 16 vCPUs (AMD EPYC), summing to 5.4 min.", "Gaussian-process model of a hybrid's correction to the bands, 5 runs: 3 to 5 s each on 4 vCPUs, summing to 20 s.", "HSE06+SOC single point with band energies, 4 runs (6 atoms, 32 k-points, light settings): from 5.8 min (bands at 17 k-points) to 7.1 min (bands at 21 k-points) on 16 vCPUs (AMD EPYC), summing to 26 min.", "BoltzTraP2, band interpolation and Boltzmann transport (6 atoms, 18 bands, 714 irreducible k-points): 43 s on 4 vCPUs (Intel Xeon).", "BoltzTraP2, band interpolation and search for valleys (6 atoms, 18 bands, 714 irreducible k-points): 32 s on 4 vCPUs (Intel Xeon).", "Together these used 8.5 vCPU-hours."]}}